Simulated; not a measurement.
{"film": "amorphous InGaZnO₄", "defect": "an oxygen vacancy", "method": "Plane-wave PAW DFT in VASP 6.6.1, with the potentials In_d, Ga_d_GW, Zn, O and H, at 450 eV, in a periodic amorphous cell of about 72 metal atoms, made self-consistent at the one k-point (¼, ¼, ¼). Each run begins with a rough one in PBEsol, which in a charged cell gives a BRMIX warning, as it starts from neutral atoms. Every run is a single point at a structure that r²SCAN relaxed in our DFT code, in a cell that a learned potential had quenched. A defect's structure is a minimum from a search about one site. It needn't be the lowest there, nor its charge the stable one. The cell has one defect for about 100 O, and a uniform background cancels any charge. Its O are matched to the perfect film's by the least movement, which also names any vacant site, and a distance from the defect is from the nearest of that site and its H. r²SCAN and LAK are meta-GGAs, and HSE06 is a screened hybrid. A quadrupole coupling, as NMR sees it, is C_Q = eQV_zz/h, where V_zz is the largest principal value in size of the electric field gradient at the nucleus, with the atoms at rest and no spin. η is that tensor's asymmetry, from 0 to 1, and near 1 the sign of C_Q means little. Q is 2.85783 for ²H, −25.58 for ¹⁷O, 772 for ¹¹⁵In, 107 for ⁷¹Ga and 122 for ⁶⁷Zn, in mb (Pyykkö, Mol. Phys. 116, 1328, 2018), the last good to 8%. The cores are frozen, so their polarisation is left out. The atoms described are any H, any hydroxyl's O, the nearest metal to any H on metal and, where electrons are trapped, the nearby metal or pair of metals whose spheres gain most s electrons in r²SCAN. Beside an H, those must also match the metals that hold the electrons in our DFT code. If that leaves no O or no metal, the most changed one is added, which is that within 4 Å whose 1s level the defect moves most, up or down. In, Ga and Zn count as bonded to O within 2.65, 2.35 and 2.5 Å, and to H within 2.45, 2.2 and 2.25, and H to O within 1.3.", "film's_making": "The film is modelled by 8 cubic, periodic and stoichiometric cells of 168 atoms, with no surface and no hydrogen of their own. A learned potential cooled each from a melt, at 10 K/ps from 1,900 to 700 K, at no pressure. r²SCAN relaxed the cells to zero pressure, though a cube keeps a shear stress of about 1 GPa, and aged them: it put a vacancy (neutral, and +2) or a proton at each O, or a hydride beside each metal atom, relaxed, undid that and relaxed again, and kept any form that was over 0.04 eV lower with no O–O or metal–metal bond. A wider search can still find lower ones. A sputtered or ALD film isn't made so, and its structure may differ.", "known_errors": "Against PySCF's r²SCAN with all electrons in 11 small molecules, the gradients at In, Ga and Zn were on average 10 to 12% too small with the usual potentials, and 2 to 4% with semicore ones, which free the next s and p shells. With either they were about 4% too small at O, and 3% too large at H. In four cells of amorphous InGaZnO₄, semicore potentials raised In's by 10%, Ga's by 9% and Zn's by 4%. No value here is corrected for that. In five defects' cells with the usual potentials, a cutoff of 600 eV or four k-points moved an element's in r²SCAN by under 1% on average. No larger cell was tried, and no second code has repeated a film.", "lab_check": "Against seven measured couplings of Zn, Ga and O in crystalline oxides and hydroxides, r²SCAN's median miss was 20%, which misses our bar of 15%, LAK's 20% and HSE06's 18%. r²SCAN's were 20 to 26% too small at three Ga, 43% at the one Zn, and up to 17% too large at three O. With semicore potentials, which we tried afterwards, its median miss was 18%. We found none at In or H, or in a film.", "series": "Quadrupole couplings: oxygen vacancies in amorphous InGaZnO₄", "cell": {"name": "cell 4, site 73", "atoms_with_no_defect": "In24 Ga24 Zn24 O96", "side_Å": 12.96, "film's_density_g/cm³": 5.84}, "charge": "0", "metals_about_the_vacant_site_in_the_perfect_film": "In2Ga", "atoms_within_4_Å_of_the_defect_or_described_below,_by_their_numbers_in_this_cell,_xyz_in_Å": "the vacant site: 0.00 0.00 0.00; Ga 42: -0.19 1.52 0.70; In 5: 1.66 0.37 -0.77; In 4: -0.88 -2.40 0.77; O 92: -2.48 -1.37 0.12; O 163: 2.27 1.30 1.20; O 143: -2.08 1.95 0.47; O 122: -0.12 1.38 2.56; O 78: 1.22 -2.70 1.09; O 74: 1.42 -0.67 -2.75; O 76: 0.07 3.22 -0.09; O 111: 3.22 -0.97 -0.36; O 79: -0.18 -3.14 -1.33; O 152: -0.25 1.90 -2.85; In 19: -3.41 0.34 0.91; O 149: -1.67 -0.85 -3.04; In 3: -1.57 2.95 -1.46; In 13: 0.02 -2.06 -3.11; In 7: 1.79 0.81 3.20; O 110: -0.72 -2.40 2.84; O 125: 2.66 1.76 -2.08; Ga 26: 2.96 -2.59 0.42", "about_this_form": ["In r²SCAN this form's highest filled level lies 0.3 to 0.7 eV under the conduction edge. "], "nuclei": [{"nucleus": "¹⁷O of atom 163", "is": "the most changed O within 4 Å", "neighbours_(and_how_many_O_each_metal_has)": "Ga at 1.89 Å (6 O), In at 2.11 Å (5 O), In at 2.26 Å (4 O)", "from_the_defect_Å": 2.88, "in_the_perfect_film": "Ga at 1.93 Å (6 O), In at 2.16 Å (5 O), In at 2.19 Å (5 O)", "moved_from_there_Å": 0.12, "in_the_perfect_film_in_r²SCAN": {"C_Q_MHz": 4.18, "η": 0.33}, "C_Q_MHz": {"r²SCAN": 4.01, "LAK": 3.7, "HSE06": 4.18}, "η": {"r²SCAN": 0.31, "LAK": 0.33, "HSE06": 0.35}}, {"nucleus": "¹¹⁵In of atom 5", "is": "a metal with a share of the trapped electrons", "neighbours": "O at 2.10, 2.16, 2.25 and 2.26 Å; nearest metal Ga at 2.63 Å", "from_the_defect_Å": 1.86, "in_the_perfect_film": "O at 2.06, 2.10, 2.11, 2.19 and 2.21 Å; nearest metal Ga at 3.01 Å", "moved_from_there_Å": 0.24, "s_electrons_gained_in_r²SCAN": 0.11, "in_the_perfect_film_in_r²SCAN": {"C_Q_MHz": -127, "η": 0.63}, "C_Q_MHz": {"r²SCAN": -240, "LAK": -251, "HSE06": -262}, "η": {"r²SCAN": 0.6, "LAK": 0.56, "HSE06": 0.58}}, {"nucleus": "⁷¹Ga of atom 42", "is": "a metal with a share of the trapped electrons", "neighbours": "O at 1.87, 1.89 and 1.96 Å; nearest metal In at 2.63 Å", "from_the_defect_Å": 1.69, "in_the_perfect_film": "O at 1.83, 1.84, 1.85 and 1.93 Å; nearest metal In at 2.98 Å", "moved_from_there_Å": 0.19, "s_electrons_gained_in_r²SCAN": 0.09, "in_the_perfect_film_in_r²SCAN": {"C_Q_MHz": 19.8, "η": 0.4}, "C_Q_MHz": {"r²SCAN": 18.6, "LAK": 19.6, "HSE06": 19.5}, "η": {"r²SCAN": 0.29, "LAK": 0.34, "HSE06": 0.29}}], "other_atoms_within_4_Å": {"columns": "the atom (and its neighbours), its distance from the defect in Å, C_Q in MHz in the perfect film in r²SCAN, the same here in r²SCAN, LAK and HSE06, and η here in r²SCAN", "rows": ["In 4 (5 O) 2.67 241 -299 -296 -318 0.83", "O 92 (In3) 2.83 4.75 5.25 4.78 5.55 0.61", "O 143 (In2GaZn) 2.90 2.30 2.97 2.78 3.08 0.23", "O 122 (InGa2) 2.91 4.78 4.72 4.27 5.02 0.12", "O 78 (InGa2Zn) 3.16 3.52 4.12 3.84 4.30 0.79", "O 74 (In3) 3.17 5.36 5.46 5.05 5.66 0.70", "O 76 (In2Ga) 3.22 5.38 5.50 5.09 5.79 0.58", "O 111 (InGa2) 3.39 5.23 5.50 5.08 5.71 0.01", "O 79 (In2Zn2) 3.42 -3.18 -3.31 -3.08 -3.56 0.29", "O 152 (In2GaZn) 3.44 2.26 2.25 2.14 2.39 0.33", "In 19 (5 O) 3.55 107 136 132 142 0.42", "O 149 (In2Ga) 3.57 5.46 5.36 4.94 5.66 0.28", "In 3 (6 O) 3.65 153 140 137 146 0.18", "In 13 (4 O) 3.73 -147 -170 -167 -184 0.42", "In 7 (5 O) 3.75 -114 -171 -170 -184 0.35", "O 110 (InGaZn) 3.79 4.89 4.81 4.36 5.09 0.48", "O 125 (In3) 3.81 4.62 4.54 4.04 4.84 0.60", "Ga 26 (4 O) 3.95 -12.4 -12.4 -12.2 -12.7 0.74"]}, "run_times": ["r²SCAN ground state, with core levels and field gradients, in VASP, 2 runs (167 to 168 atoms): 696 to 1,881 s each on 16 vCPUs (AMD EPYC, Intel Xeon).", "LAK ground state, with core levels and field gradients, in VASP (167 atoms): 888 s on 16 vCPUs (AMD EPYC).", "HSE06 ground state, with core levels and field gradients, in VASP (167 atoms): 2,458 s on 16 vCPUs (Intel Xeon)."]}